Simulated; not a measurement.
{"step": "cyclo[C(CH2CH3)(SiCl)CHCHCHCH]* → (EtCp)* + SiCl*", "abbreviations": {"EtCp": "ethylcyclopentadienyl, C7H9"}, "face": "CsCl-type RuSi(110)", "about": "Part of a network of reactions for the thermal atomic layer deposition of RuSi on itself. The slab was cut from the crystal at rev-vdW-DF2's lattice (a = 2.931 Å), and is 6.3 Å thick, with its lowest 50% of atoms held and Ru and Si outermost. In rev-vdW-DF2 it had the lowest surface energy of 8 endings of 5 low-index faces that aren't polar, each in its smallest cell, at chemical potentials midway between those of the film's equilibria with its two neighbouring solids. In rev-vdW-DF2's tests of this slab with Cl, CO and an adatom, a finer k-mesh than the energies' moved an energy of adsorption by up to 0.03 eV (1.5%), a wider cell (where the site was the same) by 0.02 eV (1.1%), and more held layers by 0.04 eV (2.2%), where the percentages are of those energies' mean size. The film is taken to be this form of the crystal, though it may grow in another, or be amorphous.", "method": "Plane-wave PAW DFT in our DFT code. rev-vdW-DF2 made the structures and vibrations, from starts that learned potentials proposed, and r²SCAN+rVV10, optB88-vdW and RPBE are single points on those structures. optB88-vdW is close kin to rev-vdW-DF2, so their agreement shows little, and RPBE has no dispersion, so it binds large fragments too weakly. A star marks what is adsorbed. Each fragment is alone in its cell on a clean face, where a film that grows is crowded and rough. Energies are electronic, with no zero-point energy unless they say so. The slab is Ru32Si32, with its lowest 32 atoms held, in a cell of 0.97 nm² by 25 Å, with a dipole correction. Its k-mesh is 2×2 shifted for structures and 3×3 for energies, which are extrapolated from a Gaussian smearing of 0.2 eV. Each energy had a search for lower electronic states. rev-vdW-DF2's also tested for a magnet, and the other methods have spin only where it found one. Wavenumbers are with the slab held still, so by the reduced mass the stretch of a bond to one of its atoms is too low, by up to about half where that atom is much the lighter. Reactants and products are each at their lowest found, and apart, from runs that aren't among those timed here. Atoms count as bonded within 1.22 times the sum of their covalent radii plus 0.1 Å, and hollows of different stacking aren't told apart.", "search": "The learned potential PET-MAD began 18 scans and 40 guesses with the bonds half made, and refined the lowest, which it also tried at 24 other places. Another learned potential climbed from 32 copies of the lowest tops. DFT tried 4 of the lowest paths, and a lower one may exist. Moves between sites and conformers are taken to be faster than the step. One calculator jumped between all these structures, which is the likely cause of any warning on its trajectory's energy.", "known_errors": ["Against 15 barriers of small molecules on Ru, Rh, Ir and NiAl, derived from measurements (three are those of functionals that match molecular beams, one of them RPBE), the mean absolute error was 0.41 eV (46% of the mean size) in rev-vdW-DF2, 0.50 (55%) in r²SCAN+rVV10, 0.35 (39%) in optB88-vdW and 0.16 (18%) in RPBE. On average rev-vdW-DF2 put the 7 from the gas 0.56 eV (77%) too low, the 5 splittings on the surface 0.29 eV (31%) too low and the 3 recombinations 0.28 eV (22%) too high. In rev-vdW-DF2, 29 differences between them of over 0.2 eV (0.87 on average) were 58% off, and 86% had the right sign. So rev-vdW-DF2 missed our pass mark (0.2 eV and 25%, with differences under 50% off and 85% right in sign). RPBE met it. Trends between faces are barely tested. No measured case had a halogen, a precursor or a large ligand, or was on Mo or a silicide.", "A random 162 steps were searched again on PET-MAD alone, about three times as hard and from another seed. In rev-vdW-DF2 its top was over 0.1 eV lower (about 14% of a typical barrier) in 24, and that much higher in 11. Only 10 of the lower ones were converged saddles that lead to the products, and those were at most 0.5 eV lower.", "As a test of the program alone, VASP made r²SCAN+rVV10 single points on the same structures for 1099 steps of smaller fragments without spin. Its barriers differed from our DFT code's by a mean 0.004 eV (0.6% of their mean size), and by at most 0.03."], "outcome": "The top is a saddle that was converged on DFT's forces, with a negative curvature along its mode. DFT relaxations from its two sides gave the structures before and after it. Those could stop at 0.05 eV/Å, so either may be a shelf and no true minimum.", "top_above_the_reactants_eV": {"rev-vdW-DF2": 0.69, "r²SCAN+rVV10": 0.74, "optB88-vdW": 0.61, "RPBE": 0.61, "range": "0.13 eV, 20% of their mean size (0.13 eV without RPBE)"}, "reaction_energy_eV": {"rev-vdW-DF2": 0.12, "r²SCAN+rVV10": 0.11, "optB88-vdW": 0.13, "RPBE": 0.13, "range": "0.02 eV, 16% of their mean size (0.02 eV without RPBE)", "signs": "agree"}, "rates": {"about": "By transition-state theory, at kT/h over the highest in free energy of the top and the two sides, with no tunnelling, diffusion or count of equivalent paths. Where two fragments meet, a constant is per site, and is to be multiplied by both coverages. The adsorbate's atoms vibrate harmonically on a rigid slab, with imaginary modes and those under 50 cm⁻¹ raised to that, which understates the entropy of what is loosely bound.", "°C": [200, 300, 400], "forward": {"rev-vdW-DF2_zero_point_change_to_the_top_eV": -0.05, "rev-vdW-DF2_prefactor_over_the_top_at_300_°C_per_s": "2.9e+13", "log10_rate_constant_per_s": {"rev-vdW-DF2": [6.6, 7.8, 8.7], "r²SCAN+rVV10": [6.0, 7.4, 8.3], "optB88-vdW": [7.3, 8.5, 9.3], "RPBE": [7.3, 8.5, 9.3], "range": [1.3, 1.1, 1.0], "range_without_RPBE": [1.3, 1.1, 1.0]}}, "backward": {"rev-vdW-DF2_zero_point_change_to_the_top_eV": 0.0, "rev-vdW-DF2_prefactor_over_the_top_at_300_°C_per_s": "7.6e+12", "log10_rate_constant_per_s": {"rev-vdW-DF2": [6.8, 7.9, 8.7], "r²SCAN+rVV10": [6.2, 7.4, 8.2], "optB88-vdW": [7.8, 8.7, 9.4], "RPBE": [7.8, 8.7, 9.4], "range": [1.6, 1.3, 1.2], "range_without_RPBE": [1.6, 1.3, 1.2]}}}, "in_rev-vdW-DF2": {"apart": {"cyclo[C(CH2CH3)(SiCl)CHCHCHCH]*": "Si to 2 Ru and 1 Si; C to 1 Ru (×4)", "(EtCp)*": "C to 1 Si; C to 1 Ru (×4)", "SiCl*": "Si to 2 Ru and 2 Si"}, "along_the_path": {"before": {"eV_against_the_top_on_the_structures_mesh": -0.65, "parting_C8–Si9_Å": 2.0, "bonded": "Si to 2 Ru and 1 Si; C to 1 Ru (×4)"}, "top": {"eV_against_the_top_on_the_structures_mesh": 0.0, "parting_C8–Si9_Å": 2.57, "bonded": "Si to 2 Ru and 1 Si; C to 1 Ru (×3)"}, "after": {"eV_against_the_top_on_the_structures_mesh": -0.12, "parting_C8–Si9_Å": 3.32, "bonded": "Si to 2 Ru and 2 Si; C to 1 Ru (×3)"}}, "at_the_top": {"bonds_to_the_slab_Å": {"Si9–Ru(s)": [2.35, 2.38], "Si9–Si(s)": [2.67], "C13–Ru(s)": [2.37], "C15–Ru(s)": [2.31], "C17–Ru(s)": [2.37]}, "own_bonds_Å": {"C1–C5": 1.53, "C5–C8": 1.52, "Si9–Cl10": 2.11, "C8–C11": 1.42, "C11–C13": 1.43, "C13–C15": 1.48, "C8–C17": 1.48, "C15–C17": 1.43}, "bader_charge_e": 0.07, "bader_charges_e": {"C1": 0.03, "C5": 0.06, "C8": -0.14, "Si9": 1.07, "Cl10": -0.73, "C11": -0.06, "C13": -0.14, "C15": -0.13, "C17": -0.12}, "work_function_eV": {"clean": 5.14, "with_it": 4.39}, "d_band_centre_of_the_bonded_atoms_when_clean_eV": -1.33, "largest_move_of_a_slab_atom_Å": 0.19, "wavenumbers_cm-1": "154i 56 67 72 106 116 120 152 183 195 232 238 265 298 350 395 502 558 576 633 663 756 775 806 843 854 892 952 958 1005 1034 1043 1051 1151 1196 1244 1275 1282 1311 1338 1370 1408 1429 1440 1444 2899 2938 2998 3015 3020 3045 3070 3093 3096", "structure_Å": "C1 0.00 0.00 3.88; H2 0.02 0.58 4.81; H3 -0.82 0.39 3.25; H4 0.94 0.20 3.34; C5 -0.18 -1.49 4.19; H6 0.62 -1.80 4.90; H7 -1.13 -1.66 4.71; C8 -0.04 -2.43 3.01; Si9 -2.18 -1.72 1.78; Cl10 -3.36 -1.41 3.51; C11 -0.56 -3.75 2.93; H12 -1.50 -4.07 3.38; C13 0.35 -4.63 2.26; H14 0.37 -5.69 2.52; C15 1.59 -3.84 2.07; H16 2.57 -4.28 2.28; C17 1.29 -2.47 2.35; H18 2.05 -1.74 2.62; Si(s) -0.75 -2.81 -0.19; Ru(s) -1.64 -0.37 -0.07; Ru(s) -3.25 -2.78 -0.06; Ru(s) 0.10 -5.16 -0.04; Ru(s) 1.70 -2.77 0.03"}}, "run_times": ["a search for a fragment's poses with the learned potential PET-MAD (82 atoms): 472 s on 16 vCPUs (AMD EPYC).", "a search for a step's saddles with the learned potential PET-MAD (82 atoms): 1,310 s on 16 vCPUs (Intel Xeon).", "rev-vdW-DF2 search for a saddle and its ends in our DFT code, with the learned potential PET-MAD choosing the steps, 2 runs (82 atoms): 288 to 1,739 s each on 16 vCPUs (AMD EPYC, Intel Xeon).", "rev-vdW-DF2 relaxation of a slab in our DFT code (64 atoms): 22 s on 16 vCPUs (AMD EPYC).", "rev-vdW-DF2 single point on a slab in our DFT code, with a search for lower electronic states, 3 runs (64 to 82 atoms): 13 to 203 s each on 16 vCPUs (AMD EPYC).", "r²SCAN+rVV10 single point on a slab in our DFT code, with a search for lower electronic states, 2 runs (64 to 82 atoms): 79 to 146 s each on 16 vCPUs (AMD EPYC, Intel Xeon).", "optB88-vdW single point on a slab in our DFT code, with a search for lower electronic states, 2 runs (64 to 82 atoms): 22 to 34 s each on 16 vCPUs (AMD EPYC).", "RPBE single point on a slab in our DFT code, with a search for lower electronic states, 2 runs (64 to 82 atoms): 19 to 103 s each on 16 vCPUs (AMD EPYC, Intel Xeon).", "searches for saddles and their ends with a learned potential, and not DFT (82 atoms): 32 s on one shared H100.", "rev-vdW-DF2 force constants of an adsorbate by finite differences in our DFT code, 3 runs (82 atoms): 388 to 1,370 s each on 16 vCPUs (AMD EPYC, Intel Xeon)."]}